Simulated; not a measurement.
{"step": "cyclo[CH2CH2CH2CH2CH2CH]* → cyclo[CH2CH2CH2CH2CHCH]* + H*", "face": "Rh(211)", "about": "Part of a network of reactions for the thermal atomic layer deposition of Rh on itself. The slab was cut from the crystal at rev-vdW-DF2's lattice (a = 3.811 Å), and is 8.4 Å thick, with its lowest 50% of atoms held. It has (111) terraces three atoms wide, between (100) steps. In rev-vdW-DF2's tests of this slab with Cl, CO and an adatom, a finer k-mesh than the energies' moved an energy of adsorption by up to 0.02 eV (1.3%), a wider cell (where the site was the same) by 0.006 eV (0.4%), and more held layers by 0.03 eV (1.7%), where the percentages are of those energies' mean size. The clean slab has no moment in rev-vdW-DF2, but r²SCAN+rVV10 has a magnetic state that is 2 meV an atom lower, which isn't used.", "method": "Plane-wave PAW DFT in our DFT code. rev-vdW-DF2 made the structures and vibrations, from starts that learned potentials proposed, and r²SCAN+rVV10, optB88-vdW and RPBE are single points on those structures. optB88-vdW is close kin to rev-vdW-DF2, so their agreement shows little, and RPBE has no dispersion, so it binds large fragments too weakly. A star marks what is adsorbed. Each fragment is alone in its cell on a clean face, where a film that grows is crowded and rough. Energies are electronic, with no zero-point energy unless they say so. The slab is Rh72, with its lowest 36 atoms held, in a cell of 1.07 nm² by 25 Å, with a dipole correction. Its k-mesh is 2×2 shifted for structures and 3×3 for energies, which are extrapolated from a Gaussian smearing of 0.2 eV. Each energy had a search for lower electronic states. rev-vdW-DF2's also tested for a magnet, and the other methods have spin only where it found one. Wavenumbers are with the slab held still, so by the reduced mass the stretch of a bond to one of its atoms is too low, by up to about half where that atom is much the lighter. Reactants and products are each at their lowest found, and apart, from runs that aren't among those timed here. Atoms count as bonded within 1.22 times the sum of their covalent radii plus 0.1 Å, and hollows of different stacking aren't told apart.", "search": "The learned potential PET-MAD began 18 scans and 40 guesses with the bonds half made, and refined the lowest, which it also tried at 24 other places. Another learned potential climbed from 32 copies of the lowest tops. DFT tried 3 of the lowest paths, and a lower one may exist. Moves between sites and conformers are taken to be faster than the step. One calculator jumped between all these structures, which is the likely cause of any warning on its trajectory's energy.", "known_errors": ["Against 15 barriers of small molecules on Ru, Rh, Ir and NiAl, derived from measurements (three are those of functionals that match molecular beams, one of them RPBE), the mean absolute error was 0.41 eV (46% of the mean size) in rev-vdW-DF2, 0.50 (55%) in r²SCAN+rVV10, 0.35 (39%) in optB88-vdW and 0.16 (18%) in RPBE. On average rev-vdW-DF2 put the 7 from the gas 0.56 eV (77%) too low, the 5 splittings on the surface 0.29 eV (31%) too low and the 3 recombinations 0.28 eV (22%) too high. In rev-vdW-DF2, 29 differences between them of over 0.2 eV (0.87 on average) were 58% off, and 86% had the right sign. So rev-vdW-DF2 missed our pass mark (0.2 eV and 25%, with differences under 50% off and 85% right in sign). RPBE met it. Trends between faces are barely tested. No measured case had a halogen, a precursor or a large ligand, or was on Mo or a silicide.", "A random 162 steps were searched again on PET-MAD alone, about three times as hard and from another seed. In rev-vdW-DF2 its top was over 0.1 eV lower (about 14% of a typical barrier) in 24, and that much higher in 11. Only 10 of the lower ones were converged saddles that lead to the products, and those were at most 0.5 eV lower.", "As a test of the program alone, VASP made r²SCAN+rVV10 single points on the same structures for 1099 steps of smaller fragments without spin. Its barriers differed from our DFT code's by a mean 0.004 eV (0.6% of their mean size), and by at most 0.03."], "outcome": "The top is a saddle that was converged on DFT's forces, with a negative curvature along its mode. DFT relaxations from its two sides gave the structures before and after it. Those could stop at 0.05 eV/Å, so either may be a shelf and no true minimum.", "top_above_the_reactants_eV": {"rev-vdW-DF2": 0.15, "r²SCAN+rVV10": 0.12, "optB88-vdW": 0.24, "RPBE": 0.33, "range": "0.21 eV, 100% of their mean size (0.12 eV without RPBE)"}, "reaction_energy_eV": {"rev-vdW-DF2": -0.58, "r²SCAN+rVV10": -0.66, "optB88-vdW": -0.52, "RPBE": -0.38, "range": "0.28 eV, 52% of their mean size (0.14 eV without RPBE)", "signs": "agree"}, "rates": {"about": "By transition-state theory, at kT/h over the highest in free energy of the top and the two sides, with no tunnelling, diffusion or count of equivalent paths. Where two fragments meet, a constant is per site, and is to be multiplied by both coverages. The adsorbate's atoms vibrate harmonically on a rigid slab, with imaginary modes and those under 50 cm⁻¹ raised to that, which understates the entropy of what is loosely bound.", "°C": [200, 300, 400], "forward": {"rev-vdW-DF2_zero_point_change_to_the_top_eV": -0.13, "rev-vdW-DF2_prefactor_over_the_top_at_300_°C_per_s": "7.8e+12", "log10_rate_constant_per_s": {"rev-vdW-DF2": [12.6, 12.7, 12.8], "r²SCAN+rVV10": [12.9, 13.0, 13.0], "optB88-vdW": [11.6, 11.9, 12.1], "RPBE": [10.6, 11.1, 11.4], "range": [2.3, 1.9, 1.6], "range_without_RPBE": [1.3, 1.1, 0.9]}}, "backward": {"rev-vdW-DF2_zero_point_change_to_the_top_eV": 0.02, "rev-vdW-DF2_prefactor_over_the_top_at_300_°C_per_s": "8.5e+12", "log10_rate_constant_per_s": {"rev-vdW-DF2": [5.0, 6.4, 7.4], "r²SCAN+rVV10": [4.4, 5.9, 7.0], "optB88-vdW": [4.6, 6.1, 7.1], "RPBE": [5.1, 6.5, 7.5], "range": [0.7, 0.6, 0.5], "range_without_RPBE": [0.6, 0.5, 0.4]}}}, "in_rev-vdW-DF2": {"apart": {"cyclo[CH2CH2CH2CH2CH2CH]*": "C to 2 Rh; H to 1 Rh", "cyclo[CH2CH2CH2CH2CHCH]*": "C to 1 Rh (×2)", "H*": "H to 2 Rh"}, "along_the_path": {"before": {"eV_against_the_top_on_the_structures_mesh": -0.08, "parting_C3–H5_Å": 1.2, "bonded": "C to 2 Rh; H to 1 Rh (×2); C to 1 Rh"}, "top": {"eV_against_the_top_on_the_structures_mesh": 0.0, "parting_C3–H5_Å": 1.46, "bonded": "C to 2 Rh; H to 1 Rh (×2); C to 1 Rh"}, "after": {"eV_against_the_top_on_the_structures_mesh": -0.45, "parting_C3–H5_Å": 2.41, "bonded": "C to 2 Rh; H to 1 Rh; C to 1 Rh; H to 3 Rh"}}, "at_the_top": {"bonds_to_the_slab_Å": {"C1–Rh(s)": [2.17, 2.37], "H2–Rh(s)": [1.98], "C3–Rh(s)": [2.23], "H5–Rh(s)": [1.68]}, "own_bonds_Å": {"C1–H2": 1.14, "C1–C3": 1.47, "C3–C6": 1.52, "C6–C9": 1.53, "C9–C12": 1.55, "C1–C15": 1.52, "C12–C15": 1.53}, "bader_charge_e": -0.05, "bader_charges_e": {"C1": -0.15, "C3": -0.07, "C6": 0.06, "C9": 0.03, "C12": 0.02, "C15": 0.05}, "work_function_eV": {"clean": 5.15, "with_it": 4.28}, "d_band_centre_of_the_bonded_atoms_when_clean_eV": -1.59, "largest_move_of_a_slab_atom_Å": 0.1, "wavenumbers_cm-1": "731i 44 48 80 108 127 228 265 341 445 474 490 569 693 735 790 852 866 903 947 999 1025 1038 1059 1088 1121 1142 1162 1200 1232 1254 1283 1302 1313 1324 1341 1408 1412 1428 1435 1704 2492 2844 2851 2871 2905 2946 2959 2971 2980 3011", "structure_Å": "C1 0.00 0.00 1.83; H2 0.38 -1.07 1.94; C3 -1.39 0.12 2.29; H4 -1.91 -0.83 2.47; H5 -2.35 0.64 1.32; C6 -1.63 1.20 3.34; H7 -2.71 1.29 3.55; H8 -1.14 0.85 4.27; C9 -1.06 2.55 2.91; H10 -1.70 2.95 2.09; H11 -1.14 3.26 3.74; C12 0.40 2.45 2.40; H13 1.07 3.09 3.00; H14 0.45 2.85 1.37; C15 0.97 1.03 2.38; H16 1.22 0.72 3.41; H17 1.92 1.01 1.81; Rh(s) -1.21 0.47 0.10; Rh(s) 0.88 -1.26 0.04"}}, "run_times": ["a search for a fragment's poses with the learned potential PET-MAD (89 atoms): 691 s on 16 vCPUs (AMD EPYC).", "a search for a step's saddles with the learned potential PET-MAD (89 atoms): 549 s on 16 vCPUs (AMD EPYC).", "rev-vdW-DF2 search for a saddle and its ends in our DFT code, with the learned potential PET-MAD choosing the steps (89 atoms): 900 s on 16 vCPUs (AMD EPYC).", "rev-vdW-DF2 relaxation of a slab in our DFT code (72 atoms): 34 s on 16 vCPUs (AMD EPYC).", "rev-vdW-DF2 single point on a slab in our DFT code, with a search for lower electronic states, 3 runs (72 to 89 atoms): 25 to 417 s each on 16 vCPUs (AMD EPYC).", "r²SCAN+rVV10 single point on a slab in our DFT code, with a search for lower electronic states, 2 runs (72 to 89 atoms): 122 to 473 s each on 16 vCPUs (AMD EPYC, Intel Xeon).", "optB88-vdW single point on a slab in our DFT code, with a search for lower electronic states, 2 runs (72 to 89 atoms): 38 to 73 s each on 16 vCPUs (AMD EPYC, Intel Xeon).", "RPBE single point on a slab in our DFT code, with a search for lower electronic states, 2 runs (72 to 89 atoms): 29 to 50 s each on 16 vCPUs (AMD EPYC).", "searches for saddles and their ends with a learned potential, and not DFT (89 atoms): 25 s on one shared H100.", "rev-vdW-DF2 force constants of an adsorbate by finite differences in our DFT code, 3 runs (89 atoms): 617 to 1,745 s each on 16 vCPUs (AMD EPYC, Intel Xeon)."]}